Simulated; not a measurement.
{"formula": "EuBiO2(NO3)", "space_group": "Cm", "property": "band gap", "method": {"name": "HSE06, without phonons or spin–orbit coupling", "program": "our DFT code", "known_error": "In our tests on three rock-salt chalcogenides of divalent europium, HSE06's gap was 1 to 1.5 eV narrower than the measured one, and we have no test on its other compounds."}, "notes": ["With divalent europium this gap depends on the code: VASP's is usually about 0.3 eV narrower than our DFT code's.", "Spin–orbit coupling, which is left out, may narrow or close this gap.", "In our tests on 266 insulators with bismuth, it took 0.45 eV off the gap in the median, and up to 1.7.", "HSE06 with spin–orbit coupling isn't set up here for magnets.", "Coordinates of k are in the reciprocal axes of the conventional cell.", "The remaining notes are on the crystal's structure and ground state.", "r²SCAN can make the volume of a compound of divalent Eu 5% too small.", "r²SCAN can choose the wrong magnetic order in a metal."], "caution": "The crystal's structure or ground state is in some doubt; see the notes after the results.", "values": {"band_gap_eV": 0.4, "gap_type": "direct", "valence_top_at": "Γ", "conduction_bottom_at": "Γ", "least_direct_gap_eV": 0.4, "band_gap_with_spin_orbit_eV": null}, "structure": {"cell": {"a": 5.626, "b": 14.029, "c": 5.694, "beta": 90.39}, "sites": [["Eu", "4b", 0, 0.1544, 0], ["Bi", "4b", 0.0016, 0.3242, 0.4961], ["N", "2a", 0.485, 0, 0.0237], ["N", "2a", 0.9837, 0, 0.5203], ["O", "2a", 0.0587, 0, 0.7332], ["O", "2a", 0.2861, 0, 0.1293], ["O", "4b", 0.084, 0.421, 0.9756], ["O", "4b", 0.2494, 0.2478, 0.7329], ["O", "4b", 0.2482, 0.2481, 0.2597], ["O", "4b", 0.4456, 0.4214, 0.4191]], "relaxed_in": "r²SCAN", "starting_structure": "a guess, made by putting other elements into another crystal's structure, and relaxing or resizing it with learned potentials"}, "ground_state": {"method": "r²SCAN", "program": "our DFT code", "energy_above_hull_meV_per_atom": 34, "band_gap_eV": 0.0, "band_gap_with_spin_orbit_eV": 0.0, "magnetic_order": "ferromagnetic", "kind_of_order_is_decided_in_this_method": false}, "notes_on_the_results": {"notes": ["Both edges belong to the majority spin.", "The valence bands are as high at a point near k = (0.25, 0, 0.1), to within 0.01 eV.", "The remaining notes are on the crystal's structure and ground state.", "The magnetic order is undecided, since the lowest states are too close to rank with confidence.", "r²SCAN puts europium's filled 4f states too high, which often closes a gap, and then makes its magnetic order unreliable. In that functional the crystal's electrons nearly fill whole bands, so the real one may well be a semiconductor."]}, "run_times": {"this_property": ["Our DFT code, HSE06 single point with band energies, 3 runs (16 atoms, 72 k-points, spin-polarised): from 14 min to 18 min (both of those: bands at 11 k-points) on 16 vCPUs (Intel Xeon), summing to 48 min.", "Our DFT code, PBEsol+U single point (16 atoms, 12 k-points, spin-polarised): 29 s on 4 vCPUs (Intel Xeon).", "Our DFT code, PBEsol+U search for the lowest filling of the orbitals (16 atoms, 12 k-points, spin-polarised, light settings): 84 s on 4 vCPUs (Intel Xeon).", "Our DFT code, PBEsol+U single point (16 atoms, 12 k-points, spin-polarised): 18 s on 4 vCPUs (Intel Xeon).", "Together these used 13 vCPU-hours."]}}